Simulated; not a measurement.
{"formula": "AgZn8Ga2", "space_group": "C2/m", "property": "relaxed structure and formation energy", "method": {"name": "r²SCAN", "program": "dft", "known_error": "On alloys and other crystals with few anions or none in our tests, it missed measured formation enthalpies by 0.05 eV per atom and volumes by 1.5% on average. Its competing phases and elements may have used any of our builds. Put on one zero, their energies agreed within 0.13 meV per atom in nine of ten, but about one magnetic run in fifty ended in another state."}, "notes": ["A learned potential took the relaxation's first steps, and DFT finished it. No distortion of lower symmetry was looked for, except any that an order of spins or orbitals brings, so the crystal may be unstable against one.", "The hull is built from a list of measured and predicted phases of these elements, in the same method. Most of those were relaxed by a learned potential and then loosely by DFT, which in a few left the potential's cell as it was.", "In our tests the cohesive energies of 22 transition metals missed by 0.4 eV per atom on average, and a compound carries its elements' errors in proportion.", "The states at the Fermi level are averaged over about 0.1 eV.", "A label such as Zn1 counts that element's sites, in the structure's order.", "The formation energy is relative to fcc Ag, hcp Zn and α-Ga.", "Our list of phases has no other structure of this formula, so none was compared."], "values": {"formation_energy_eV_per_atom": 0.096, "energy_above_hull_meV_per_atom": 114, "cohesive_energy_eV_per_atom": 1.75, "band_gap_eV": 0.0, "states_at_fermi_level_per_eV_per_atom": 0.21, "unenhanced_sommerfeld_coefficient_mJ_per_K2_per_mol_of_atoms": 0.51, "density_g_per_cm3": 7.23, "volume_Å3_per_atom": 16.09, "magnetic_order": "none", "dimensions_of_bonding": 3, "is_polar": false, "nearest_neighbours_Å": {"Zn–Ga": 2.48, "Zn–Zn": 2.49, "Ag–Zn": 2.59}, "neighbours": {"Ag": "12 Zn (8 at 2.59 to 2.70 and 4 at 3.12 Å) [distorted cuboctahedron]", "Zn1": "2 Ga at 2.48 Å, 1 Ag at 2.66 Å and 6 Zn (2 at 2.69, 2 at 3.08 and 2 at 3.11 Å)", "Zn2": "8 Zn at 2.49 to 2.99 Å, 1 Ag at 2.59 Å and 2 Ga at 2.79 Å", "Zn3": "2 Ga at 2.53 and 2.79 Å, 8 Zn at 2.69 to 3.11 Å and 2 Ag at 2.70 and 3.12 Å", "Ga": "8 Zn (2 at 2.48, 2 at 2.53 and 4 at 2.79 Å)"}, "shortest_distances_of_other_pairs_Å": {"Ga–Ga": 3.58}, "lowest_mixture_of_other_formulas": [{"formula": "AgZn5", "space_group": "P-62m", "share_of_atoms": 0.545, "formation_energy_eV_per_atom": -0.032, "structure_is_from": "OQMD"}, {"formula": "Zn", "share_of_atoms": 0.273}, {"formula": "Ga", "share_of_atoms": 0.182}], "energy_above_that_mixture_meV_per_atom": 114}, "structure": {"cell": {"a": 6.674, "b": 12.562, "c": 4.42, "beta": 107.24}, "sites": [["Ag", "2a", 0, 0, 0], ["Zn", "4g", 0, 0.2121, 0], ["Zn", "4i", 0.4051, 0, 0.2111], ["Zn", "8j", 0.2081, 0.1073, 0.6555], ["Ga", "4h", 0, 0.3011, 0.5]], "relaxed_in": "r²SCAN", "before_relaxation": {"source": "a calculated one from the Alexandria database", "space_group": "C2/m", "cell": {"a": 6.86, "b": 12.716, "c": 4.492, "beta": 109.28}, "sites": [["Ag", "2a", 0, 0, 0], ["Zn", "4g", 0, 0.2129, 0], ["Zn", "4i", 0.406, 0, 0.2054], ["Zn", "8j", 0.2062, 0.1091, 0.6545], ["Ga", "4h", 0, 0.3041, 0.5]]}}, "notes_on_the_results": {"notes": ["No lower state came from starting with parallel spins."]}, "run_times": {"relaxation_and_ground_state": ["The learned potential PET-MAD, first guess at the structure, which DFT may not use (11 atoms): 14 s on 4 vCPUs (Intel Xeon).", "r²SCAN single point, 2 runs (11 atoms): 18 s (189 k-points, light settings) and 26 s (60 k-points, spin-polarised) on 4 vCPUs (Intel Xeon).", "r²SCAN single point, 3 runs (11 atoms): from 10 s (189 k-points, spin-polarised, light settings) to 14 s (480 k-points) on 16 vCPUs (Intel Xeon), summing to 36 s.", "r²SCAN relaxation (11 atoms, 216 k-points, 6 steps): 20 s on 16 vCPUs (Intel Xeon).", "r²SCAN single point with band energies (11 atoms, 280 k-points, bands at 381 k-points): 18 s on 16 vCPUs (Intel Xeon).", "Together these used 24 vCPU-minutes."]}}